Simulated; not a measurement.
{"material": "amorphous Si₆₆Zr₁₉La₁₅ oxynitride with 59% N", "nominal_atomic_percent": {"La": 6.03, "N": 35.27, "O": 24.51, "Si": 26.54, "Zr": 7.64}, "how_its_cells_were_made": "The learned potential PET-MAD-S 1.6 cooled 6 melts of about 100 atoms (starting temperature 3700 to 4000 K) at 81 to 89 K/ps, with its pressure corrected to DFT's, to 45% of their starting temperature, and then to 300 K in a few ps. VASP, in r²SCAN+rVV10 without spin, then relaxed each glass's atoms and volume at 0 K. Springs kept the hot anions from pairing. So fast a quench leaves more disorder than a real glass has, and the composition may really crystallise or unmix.", "cell": "Number 5 of 6. One cell's values scatter about the glass's.", "atoms_in_the_cell": {"La": 6, "N": 36, "O": 25, "Si": 27, "Zr": 8}, "structure": {"method": "A learned potential's quench, last relaxed in r²SCAN+rVV10 by our DFT code.", "cubic_cell_side_angstrom": 10.841, "positions_angstrom": {"La": [[2.61, 1.96, 8.23], [4.59, 5.91, 7.34], [3.06, 1.66, 1.51], [7.1, 5.44, 4.57], [9.08, 7.16, 7.86], [10.27, 8.85, 4.4]], "N": [[6.86, 10.12, 7.05], [10.58, 2.69, 8.62], [8.97, 6.04, 0.63], [10.33, 7.99, 9.72], [0.81, 2.46, 3.83], [6.24, 1.8, 6.06], [3.9, 8.81, 4.56], [0.48, 6.63, 1.24], [3.54, 0.85, 3.75], [1.43, 10.02, 8.58], [7.32, 3.11, 1.15], [7.87, 0.69, 0.75], [5.18, 1.31, 0.58], [5.51, 1.31, 8.51], [5.21, 9.51, 10.04], [2.57, 8.25, 0.2], [0.65, 1.09, 6.65], [6.41, 7.54, 5.76], [8.6, 0.21, 4.86], [4.35, 8.52, 7.3], [6.74, 1.23, 3.12], [0.26, 10.84, 3.58], [6.72, 7.64, 8.5], [8.84, 1.41, 7.28], [2.99, 6.93, 2.52], [9.72, 10.83, 9.77], [3.97, 5.47, 5.02], [5.96, 10.0, 4.36], [10.24, 3.6, 5.83], [9.81, 9.55, 6.82], [1.08, 5.53, 4.42], [7.8, 8.83, 0.1], [2.77, 4.13, 3.13], [1.7, 9.59, 5.88], [2.82, 4.55, 8.46], [0.18, 5.38, 9.53]], "O": [[8.15, 2.16, 9.63], [3.37, 0.3, 9.77], [1.15, 0.38, 0.92], [9.77, 1.65, 1.96], [3.06, 2.8, 5.7], [4.02, 0.08, 6.55], [2.87, 5.54, 0.21], [6.47, 4.51, 6.91], [9.23, 6.85, 3.1], [9.88, 3.31, 0.15], [5.97, 7.19, 0.3], [8.08, 9.3, 2.98], [8.44, 4.62, 9.09], [0.7, 5.8, 7.05], [9.96, 9.85, 1.27], [5.85, 7.66, 3.04], [3.03, 2.97, 10.44], [2.41, 7.09, 8.54], [5.3, 3.37, 4.08], [7.88, 3.19, 4.41], [5.18, 4.64, 9.98], [10.46, 4.39, 2.62], [4.41, 9.94, 2.07], [9.44, 6.19, 5.69], [6.93, 5.61, 2.15]], "Si": [[10.78, 5.23, 5.72], [10.38, 2.36, 6.93], [9.39, 1.37, 8.93], [0.61, 10.19, 7.08], [8.49, 10.67, 6.53], [10.01, 5.86, 2.05], [2.79, 5.83, 3.81], [3.52, 4.44, 10.04], [1.56, 5.7, 8.45], [3.76, 3.77, 4.6], [6.48, 2.29, 4.45], [5.01, 0.44, 9.99], [10.78, 0.3, 1.98], [9.95, 4.04, 9.52], [4.39, 10.29, 3.68], [5.6, 0.53, 6.95], [6.13, 8.53, 7.17], [7.39, 10.58, 3.75], [10.4, 6.6, 10.6], [5.59, 8.35, 4.52], [8.69, 10.24, 0.18], [8.69, 2.26, 0.59], [6.57, 1.55, 1.43], [1.06, 4.06, 3.47], [2.15, 6.77, 1.04], [6.47, 8.37, 10.01], [3.38, 9.35, 6.08]], "Zr": [[1.85, 0.97, 4.8], [7.68, 7.61, 1.82], [0.56, 9.57, 10.34], [9.66, 2.02, 4.05], [7.02, 4.91, 0.3], [6.98, 2.83, 7.81], [3.26, 8.98, 9.12], [4.37, 8.15, 1.4]]}}, "density": {"method": "The volume that VASP's r²SCAN+rVV10 gave after the learned potential's quench.", "known_error": "It was 4% from the measured density (root mean square) in 45 oxide glasses and dense films.", "g_per_cm3": 4.2}, "thermal_conductivity": {"method": "Calculated by the harmonic theory of Allen and Feldman, in r²SCAN+rVV10 without spin, by our plane-wave PAW DFT code. That relaxed the cell's atoms again at its volume, to 0.003 eV/Å, and found its force constants by perturbation theory, at 500 eV and Γ. They were interpolated to 4×4×4 wavevectors, with the long-ranged forces of the Born charges. A mode's diffusivity sums its couplings to the others by the heat flux, and we gave that sum's delta function a Gaussian's standard deviation of 1.5 meV, which is four spacings of the lower half of the modes. The modes have Bose–Einstein statistics, and the structure is frozen at every temperature. Anharmonicity, the long free paths of sound waves, any electrons' heat and a film's interfaces are left out.", "known_error": "It usually reads low, and it failed its check on films. For about 55 bulk oxide glasses at room temperature, it gave a median 0.8 of the measured value, and 0.65 to 1.1 for eight in ten. About a quarter of those were measured as diffusivities, which we multiplied by our own heat capacities. For 19 oxide and nitride films the median was 0.8 too, but that range was 0.5 to 1.6, and it predicted the changes between one laboratory's films no better than assuming none. In–Zn and In–Ga–Zn oxides read 0.45 to 0.75, and no oxide of Hf or Zr could be checked. Other temperatures are nearly unchecked, and the cold values can be much lower still, as Si₃N₄'s was at 100 K.", "at_300_k_w_per_m_k": 0.818, "along_x_y_and_z_at_300_k_w_per_m_k": [0.83, 0.708, 0.915], "by_temperature_w_per_m_k": {"100 K": 0.367, "150 K": 0.532, "200 K": 0.655, "250 K": 0.748, "300 K": 0.818, "400 K": 0.912, "500 K": 0.969, "600 K": 1.01}}, "dielectric_response": {"method": "Perturbation theory in r²SCAN+rVV10 by our DFT code, on a shifted 2×2×2 mesh, with the ions' part from the harmonic modes at Γ. One soft mode can dominate that part in a cell.", "known_error": "These weren't themselves checked against measurements. In 356 oxide cells both constants were a median 2% above those of a method in VASP, whose static constant erred by about 25% against measured oxides. That one was 1.6 to 1.8 times too high for five of nine films with much La or Zr, and only 0.4 to 0.6 of the four highest measured constants, those of Nb₂O₅, SrTa₂O₆, LaLuO₃ and a bismuth borate.", "electronic_dielectric_constant": 4.42, "static_dielectric_constant": 15.8, "mean_born_charges_e": {"La": 4.2, "N": -2.63, "O": -2.27, "Si": 3.29, "Zr": 4.69}}, "run_times": ["r²SCAN+rVV10 relaxation, perturbation theory with a field and Allen–Feldman sums in our DFT code (102 atoms): 422 s on 16 vCPUs (AMD EPYC)."]}